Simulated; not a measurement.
{"formula": "InMoO4F", "space_group": "C2/m", "property": "band gap under pressure", "method": {"name": "r²SCAN, from cells of slightly less and more volume with the shape and atoms relaxed, at 0 K", "program": "dft", "known_error": "In our tests of r²SCAN on nine mostly stiff crystals without moments, the gap's dE/d ln V was on average 1.0 eV from the measured one and its dE/dP 7 meV per GPa, though a soft crystal's error per GPa can be many times that."}, "notes": ["The remaining notes are on the crystal's structure and ground state.", "In a wide-gap oxide of Ti, V, Nb, Ta, Mo or W, the gap in r²SCAN is typically 0 to 15% below the measured edge of absorption, by our tests."], "caution": "Some of these results are doubtful; see the notes after them.", "values": {"gap_slope_with_pressure_meV_per_GPa": null, "gap_slope_with_log_volume_eV": null, "least_direct_gap_slope_with_log_volume_eV": null, "hydrostatic_bulk_modulus_GPa": 18.8}, "structure": {"cell": {"a": 9.12, "b": 7.111, "c": 8.346, "beta": 118.08}, "sites": [["In", "4i", 0.1782, 0, 0.1925], ["Mo", "4i", 0.3617, 0, 0.7035], ["O", "4i", 0.2234, 0, 0.468], ["O", "4i", 0.4331, 0, 0.2636], ["O", "8j", 0.1721, 0.2986, 0.1957], ["F", "4i", 0.0833, 0, 0.9089]], "relaxed_in": "r²SCAN", "starting_structure": "a calculated one from the Alexandria database"}, "ground_state": {"method": "r²SCAN", "program": "dft", "energy_above_hull_meV_per_atom": 11, "band_gap_eV": 4.39, "magnetic_order": "none"}, "notes_on_the_results": {"notes": ["With 2% less and more volume (steps of 0.02 in ln V), and the shape and atoms relaxed, the pressure changes by +0.37 and −0.38 GPa, which is a bulk modulus of 18.8 GPa. Each 1% of volume changes a by 0.32%, b by 0.03% and c by 1.11%, and the angles too.", "The r²SCAN gap changes by −1 meV when squeezed and by −27 meV when stretched. Those make no single slope. The squeezed side alone gives a dE/d ln V of 0.03 eV and the stretched side −1.37, and neither counts as a result.", "The least direct gap changes by −5 meV when squeezed and by −32 meV when stretched. Those make no single slope. The squeezed side alone gives a dE/d ln V of 0.23 eV and the stretched side −1.60, and neither counts as a result.", "Its elastic constants didn't settle whether the structure is mechanically stable, and these results are for it with its symmetry kept."]}, "run_times": {"this_property": ["r²SCAN relaxation in a fixed cell, 9 runs (14 atoms, 189 k-points): from 11 s (1 step) to 27 s (6 steps) on 16 vCPUs (AMD EPYC), summing to 2.8 min.", "r²SCAN single point with band energies, 3 runs (14 atoms, 45 k-points): from 7 s (bands at 62 k-points) to 8 s (bands at 61 k-points) on 16 vCPUs (AMD EPYC), summing to 22 s.", "Together these used 50 vCPU-minutes."]}}